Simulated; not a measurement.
{"material": "amorphous SiO₂/largely crystalline HfO₂ with an oxide layer of 50% Tb and 50% Tm", "family": "dipole layers between amorphous silica and largely crystalline hafnia", "design": {"dopant": "Tb", "codopant": "Tm", "share": 50}, "added_cations_1e14_per_cm2": {"Tb": 3.63, "Tm": 3.63}, "method": "Learned potentials made this structure. NEP89 quenched the two films, and PET-MAD relaxed them, and then, with every mass set to 25 u, melted the middle of the stack at 5000 K, held it at 3200 K for 4.5 ps, cooled it to 1400 K in 9 ps and then to 100 K, and relaxed it. r²SCAN in our DFT code at 500 eV (PAW, Γ point, dipole correction) then relaxed it for up to 12 steps, towards 0.12 eV/Å. Atoms tagged 0 stayed where the potentials put them, and those tagged 2 moved as one body. The undoped stacks' and crystalline oxides' values were calculated beforehand in our DFT code, with the same PAW files. A threshold shift is the vacuum step of a blank, which is the same stack with a layer of HfO₂, less this stack's. The learned potential is poor for open 4f shells, so it melted Y in place of Tb, and only the DFT relaxation tells the two apart. There Tb is trivalent, with its 4f electrons held in the core, so their levels are left out of the gap. The learned potential is poor for open 4f shells, so it melted Lu in place of Tm, and only the DFT relaxation tells the two apart. There Tm is trivalent, with its 4f electrons held in the core, so their levels are left out of the gap.", "check_against_measurements": "This method missed its check: for six elements, differences between mean shifts were 0.32 V off, where 0.25 was allowed and predicting no change gives 0.44. That supports a large change's direction, and not its size. The other quantities are unchecked. No measured shift was compared for Tb. No measured shift was compared for Tm.", "limits": "There is no silicon channel, gate metal or fixed charge, and the layer was put at the interface by hand. The potentials have no explicit long-range electrostatics. PET-MAD's energies favour large dipoles more than r²SCAN's do, so it probably exaggerates differences between layers. The slab's free faces can set its gap. The melt's height is fixed by an assumed volume for each oxide, which the added thickness mostly repeats.", "note": "This is one small glass. Its step scatters from glass to glass by 0.6 to 1.2 V, depending on the layer, so only the mean of many is a prediction. A state's shares are as our DFT code divides it among the atoms, and another division would give other shares.", "caution": "Some of these results are doubtful; see the notes after them.", "zero_of_the_shifts": "The blank only adds HfO₂ to HfO₂, which should shift nothing, yet its vacuum step lies 0.26 ± 0.05 V from that of the stack with no layer, for an unknown cause. So the zero of these shifts is unsure by about that much, and those from the blank were mostly more negative than the measured ones.", "threshold_shift_of_all_cells_V": {"mean": -0.295, "standard_error": 0.077, "cells": 128, "mean_from_the_stack_with_no_layer": -0.03}, "r2SCAN": {"vacuum_step_hafnia_less_silica_eV": -0.511, "slab_gap_eV": 3.984, "highest_filled_state_shares": {"O": 0.94, "Si": 0.01, "Hf": 0.03, "Tm": 0.0, "Tb": 0.02}, "lowest_empty_state_shares": {"O": 0.44, "Si": 0.0, "Hf": 0.55, "Tm": 0.0, "Tb": 0.0}, "threshold_shift_V": -1.014, "largest_force_left_eV_per_angstrom": 0.104, "dopants": {"Tb": {"effective_coordination_number": 5.35, "oxygen_bond_angstrom": 2.304, "share_of_its_oxygens_on_Si": 0.48, "share_of_its_oxygens_on_Hf": 0.71}, "Tm": {"effective_coordination_number": 5.38, "oxygen_bond_angstrom": 2.231, "share_of_its_oxygens_on_Si": 0.85, "share_of_its_oxygens_on_Hf": 0.3}}, "Si_O_Si_bridges": 38, "oxygens_on_one_Si": 21, "O_O_bonds": 0}, "structure_from_the_learned_potentials": {"cell_angstrom": [10.5, 10.5, 29.0], "elements": "O Si Si O O O Si O O O O Si O Si Si O Si Si O O O Si Si O O O O O O O O O Si O O O Si Si O O O Si O O O O Si O Si O Si O O O O Si O O Si Si O O Si Si O O Si O Si O O O Hf O O Hf O O Hf O O O Hf Hf Hf O O Hf O O Hf O O Hf O O O Hf O O O O O O Hf Hf O O O O O O O O O O O Hf Hf O O O O O O Hf Hf O O Hf O O Hf Hf Hf O O O O Hf O Hf Hf Hf Tm O Tm O Tb O O O O Tb Tb O Tm O O Tm O Tb O O", "tags": "11011110011110101111101110110111100101000000001100000110011111001001000012212211222112212211122211111112211121121222122111212212221122222111122111111111111111111111", "positions_angstrom": [[1.411, 2.775, 10.024], [1.625, 7.992, 9.496], [0.545, 3.571, 8.937], [2.677, 3.133, 12.322], [10.09, 4.544, 9.862], [7.624, 5.343, 12.452], [5.242, 9.623, 11.969], [4.433, 6.752, 5.35], [5.133, 9.379, 5.846], [7.49, 9.596, 9.801], [4.811, 5.458, 9.614], [6.882, 4.066, 11.775], [10.45, 0.935, 14.395], [8.955, 9.348, 6.986], [2.163, 6.455, 14.393], [5.259, 4.156, 5.406], [10.359, 5.906, 10.72], [6.118, 4.784, 17.502], [8.664, 9.562, 12.629], [5.28, 0.217, 10.716], [7.482, 2.7, 12.441], [8.358, 6.497, 8.24], [2.366, 8.808, 12.364], [6.254, 10.142, 13.193], [0.028, 2.929, 12.44], [4.256, 7.725, 7.787], [8.576, 6.521, 9.837], [0.32, 7.176, 9.816], [6.817, 6.023, 8.164], [3.733, 9.643, 12.545], [9.785, 6.577, 12.082], [5.81, 4.944, 15.912], [6.249, 0.228, 9.435], [9.848, 2.943, 7.962], [9.446, 10.3, 8.2], [2.587, 7.235, 12.9], [4.066, 5.213, 5.784], [1.259, 3.406, 11.574], [5.896, 3.523, 7.816], [5.955, 1.586, 5.89], [10.474, 4.151, 5.673], [6.244, 3.152, 6.27], [1.408, 8.662, 8.023], [2.59, 8.597, 5.782], [10.284, 9.016, 6.061], [8.441, 7.936, 7.56], [7.573, 9.236, 13.756], [9.644, 0.761, 10.631], [6.064, 0.06, 6.504], [7.864, 3.404, 6.084], [1.165, 8.214, 6.49], [2.559, 4.74, 5.336], [1.379, 4.453, 7.839], [7.405, 1.379, 9.232], [1.324, 5.095, 11.42], [1.242, 4.994, 6.288], [0.971, 6.608, 6.319], [2.697, 6.753, 9.544], [1.007, 10.212, 14.696], [8.664, 0.333, 9.498], [5.726, 8.189, 11.456], [6.9, 4.117, 10.152], [9.262, 3.897, 6.748], [3.867, 6.323, 8.577], [2.025, 8.909, 10.761], [5.434, 0.229, 8.004], [4.122, 8.143, 6.189], [1.184, 9.44, 13.239], [6.134, 4.733, 8.877], [9.126, 5.378, 7.39], [7.634, 10.082, 6.347], [3.843, 5.244, 7.383], [5.324, 7.534, 19.407], [5.406, 7.841, 21.847], [5.404, 0.064, 21.654], [8.942, 2.033, 19.415], [8.905, 7.84, 21.846], [7.157, 5.354, 23.608], [1.814, 5.996, 19.162], [0.639, 5.642, 17.579], [8.908, 0.064, 21.654], [0.154, 2.914, 23.658], [8.905, 4.061, 23.235], [8.781, 9.164, 19.465], [9.066, 5.97, 13.922], [3.654, 5.355, 23.609], [8.903, 2.59, 21.846], [1.526, 2.332, 18.275], [3.654, 8.163, 23.661], [7.155, 2.913, 23.664], [8.759, 5.767, 19.241], [0.106, 6.307, 20.066], [7.578, 1.825, 15.415], [8.906, 9.311, 23.237], [0.156, 8.163, 23.66], [0.156, 0.105, 23.611], [2.492, 7.349, 15.678], [1.928, 9.547, 19.664], [2.711, 3.988, 19.036], [4.026, 9.295, 19.562], [7.5, 5.644, 17.578], [3.566, 6.681, 20.08], [0.113, 9.162, 20.164], [0.154, 5.355, 23.609], [1.906, 4.061, 23.235], [5.984, 0.443, 15.571], [8.805, 0.264, 18.434], [7.205, 6.736, 20.049], [7.155, 0.104, 23.611], [4.004, 1.778, 19.932], [1.63, 2.726, 16.314], [8.907, 5.314, 21.651], [5.796, 3.278, 18.141], [1.906, 0.063, 21.654], [5.406, 5.315, 21.653], [5.406, 2.59, 21.848], [6.682, 9.184, 19.542], [5.406, 4.061, 23.236], [7.155, 6.726, 22.135], [2.48, 0.284, 15.092], [5.145, 5.484, 18.648], [1.859, 7.94, 18.326], [1.906, 2.589, 21.846], [9.223, 7.717, 18.146], [3.655, 2.914, 23.662], [3.655, 1.474, 22.137], [5.461, 0.316, 19.382], [7.156, 8.162, 23.663], [1.904, 5.314, 21.652], [1.906, 9.31, 23.236], [10.076, 2.625, 17.821], [2.044, 0.387, 18.214], [0.154, 6.725, 22.134], [5.406, 9.311, 23.237], [0.154, 1.475, 22.136], [1.905, 7.841, 21.844], [3.655, 0.105, 23.612], [8.347, 3.905, 19.371], [7.647, 9.594, 15.32], [0.148, 7.344, 16.59], [2.969, 5.067, 14.15], [7.154, 1.475, 22.137], [3.655, 6.726, 22.135], [4.645, 3.743, 19.715], [6.568, 3.463, 14.483], [0.551, 6.238, 14.57], [9.163, 1.324, 12.546], [0.512, 9.207, 15.854], [2.865, 2.461, 14.554], [5.233, 0.384, 17.401], [8.894, 6.995, 15.635], [7.402, 7.596, 13.656], [4.947, 2.018, 14.803], [6.683, 7.494, 15.998], [9.7, 2.548, 15.741], [8.732, 4.215, 14.738], [3.541, 5.136, 12.108], [5.164, 7.805, 17.509], [5.381, 4.176, 12.439], [7.798, 7.72, 11.385], [5.093, 9.133, 15.336], [3.421, 9.118, 16.685], [0.327, 1.747, 20.043], [7.021, 1.478, 20.064]]}, "structure_after_r2SCAN": {"cell_angstrom": [10.5, 10.5, 29.0], "elements": "O Si Si O O O Si O O O O Si O Si Si O Si Si O O O Si Si O O O O O O O O O Si O O O Si Si O O O Si O O O O Si O Si O Si O O O O Si O O Si Si O O Si Si O O Si O Si O O O Hf O O Hf O O Hf O O O Hf Hf Hf O O Hf O O Hf O O Hf O O O Hf O O O O O O Hf Hf O O O O O O O O O O O Hf Hf O O O O O O Hf Hf O O Hf O O Hf Hf Hf O O O O Hf O Hf Hf Hf Tm O Tm O Tb O O O O Tb Tb O Tm O O Tm O Tb O O", "tags": "11011110011110101111101110110111100101000000001100000110011111001001000012212211222112212211122211111112211121121222122111212212221122222111122111111111111111111111", "positions_angstrom": [[1.47, 2.824, 10.009], [1.591, 7.966, 9.475], [0.545, 3.571, 8.937], [2.862, 3.385, 12.184], [10.045, 4.483, 9.91], [7.653, 5.699, 12.233], [5.113, 9.768, 11.85], [4.433, 6.752, 5.35], [5.133, 9.379, 5.846], [7.49, 9.72, 9.801], [4.807, 5.449, 9.601], [6.917, 4.336, 11.76], [10.218, 1.098, 14.395], [8.955, 9.348, 6.986], [2.088, 6.678, 14.409], [5.259, 4.156, 5.406], [10.295, 5.939, 10.651], [5.801, 5.247, 17.391], [8.572, 9.843, 12.534], [5.227, 0.379, 10.626], [7.554, 3.033, 12.498], [8.358, 6.497, 8.24], [2.198, 8.98, 12.314], [6.113, 10.332, 13.037], [0.3, 2.941, 12.544], [4.256, 7.725, 7.787], [8.605, 6.55, 9.833], [0.378, 6.962, 9.532], [6.817, 6.023, 8.164], [3.581, 9.805, 12.352], [9.872, 6.792, 11.985], [5.563, 5.396, 15.785], [6.251, 0.329, 9.404], [9.848, 2.943, 7.962], [9.446, 10.3, 8.2], [2.476, 7.451, 12.909], [4.066, 5.213, 5.784], [1.385, 3.523, 11.529], [5.896, 3.523, 7.816], [5.955, 1.586, 5.89], [10.474, 4.151, 5.673], [6.244, 3.152, 6.27], [1.408, 8.662, 8.023], [2.59, 8.597, 5.782], [10.284, 9.016, 6.061], [8.441, 7.936, 7.56], [7.453, 9.521, 13.63], [9.636, 0.999, 10.533], [6.064, 0.06, 6.504], [7.864, 3.404, 6.084], [1.165, 8.214, 6.49], [2.559, 4.74, 5.336], [1.379, 4.453, 7.839], [7.4, 1.471, 9.126], [1.31, 5.194, 11.358], [1.242, 4.994, 6.288], [0.971, 6.608, 6.319], [2.821, 6.871, 9.65], [0.891, 10.495, 14.625], [8.666, 0.452, 9.442], [5.608, 8.327, 11.345], [6.909, 4.148, 10.147], [9.262, 3.897, 6.748], [3.867, 6.323, 8.577], [1.726, 8.929, 10.749], [5.434, 0.229, 8.004], [4.122, 8.143, 6.189], [1.057, 9.692, 13.183], [6.134, 4.733, 8.877], [9.126, 5.378, 7.39], [7.634, 10.082, 6.347], [3.843, 5.244, 7.383], [5.016, 7.992, 19.304], [5.044, 8.354, 21.715], [5.042, 0.577, 21.522], [8.605, 2.454, 19.239], [8.543, 8.354, 21.714], [6.795, 5.868, 23.476], [1.496, 6.379, 19.157], [0.288, 5.968, 17.591], [8.546, 0.577, 21.522], [-0.208, 3.427, 23.526], [8.543, 4.575, 23.103], [8.429, 9.572, 19.369], [9.03, 6.34, 13.858], [3.292, 5.868, 23.476], [8.541, 3.103, 21.714], [1.235, 2.751, 18.189], [3.292, 8.676, 23.528], [6.793, 3.426, 23.532], [8.462, 6.216, 19.135], [-0.238, 6.815, 19.976], [7.435, 2.19, 15.4], [8.544, 9.824, 23.105], [-0.206, 8.676, 23.528], [-0.206, 0.619, 23.479], [2.501, 7.554, 15.671], [1.581, 9.936, 19.547], [2.417, 4.43, 18.965], [3.696, 9.737, 19.357], [7.186, 6.107, 17.476], [3.224, 7.175, 19.957], [-0.246, 9.661, 20.066], [-0.208, 5.869, 23.476], [1.544, 4.574, 23.103], [5.854, 0.79, 15.505], [8.396, 0.663, 18.323], [6.899, 7.216, 19.919], [6.793, 0.617, 23.479], [3.661, 2.229, 19.787], [1.437, 3.09, 16.233], [8.545, 5.828, 21.519], [5.466, 3.727, 17.974], [1.544, 0.577, 21.522], [5.044, 5.828, 21.52], [5.044, 3.103, 21.716], [6.346, 9.657, 19.538], [5.044, 4.575, 23.103], [6.793, 7.239, 22.003], [2.336, 0.648, 14.962], [4.838, 5.929, 18.551], [1.472, 8.305, 18.248], [1.544, 3.102, 21.714], [8.91, 8.15, 18.023], [3.293, 3.427, 23.529], [3.293, 1.988, 22.004], [5.14, 0.763, 19.268], [6.794, 8.676, 23.53], [1.542, 5.828, 21.52], [1.544, 9.824, 23.104], [9.798, 2.965, 17.659], [1.683, 0.807, 18.148], [-0.208, 7.238, 22.002], [5.044, 9.824, 23.105], [-0.208, 1.988, 22.003], [1.543, 8.354, 21.712], [3.293, 0.618, 23.48], [8.085, 4.347, 19.179], [7.499, 9.92, 15.183], [-0.042, 7.695, 16.608], [2.857, 5.28, 14.091], [6.792, 1.988, 22.005], [3.293, 7.239, 22.002], [4.359, 4.16, 19.588], [6.415, 3.823, 14.478], [0.471, 6.506, 14.59], [9.161, 1.533, 12.47], [0.56, 9.466, 15.814], [2.736, 2.822, 14.464], [5.0, 0.784, 17.284], [8.78, 7.382, 15.537], [7.323, 7.873, 13.542], [4.825, 2.346, 14.711], [6.536, 7.831, 15.904], [9.575, 2.907, 15.574], [8.557, 4.635, 14.66], [3.528, 5.441, 12.032], [5.008, 8.249, 17.415], [5.431, 4.524, 12.442], [7.706, 7.845, 11.317], [4.926, 9.52, 15.222], [3.233, 9.481, 16.58], [-0.031, 2.255, 19.928], [6.643, 2.018, 19.93]]}, "notes_on_the_results": {"known_limit": "Where our DFT code holds a lanthanide's 4f shell in the core, it uses pslibrary's PAW files with an added f projector. That projector was set by agreement with VASP, so a repeat in VASP isn't wholly independent. "}, "run_times": ["melt and quench of 2 cells with the learned potential PET-MAD, 64 runs (164 atoms): 1,967 to 5,433 s each on 4 vCPUs (AMD EPYC, Intel Xeon).", "r²SCAN relaxation in our DFT code, 128 runs (164 atoms): 155 to 978 s each on 16 vCPUs (AMD EPYC, Intel Xeon).", "HSE06 single point in our DFT code, 4 runs (164 atoms): 608 to 1,750 s each on 16 vCPUs (AMD EPYC, Intel Xeon)."]}